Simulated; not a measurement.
{"material": "amorphous SiO₂", "defect": "Sn in place of Si", "method": "These results are calculated by density functional theory, in the hybrid HSE06 unless a key names another functional. The film is modelled by 6 periodic cells, with no surface, which were chosen from 12 for a low energy, a wide gap and few dangling bonds. First the learned potential PET-MAD-S 1.6 quenched them from the melt at about 80 K/ps, with springs to keep hot anions from pairing. r²SCAN then aged each by keeping whichever of over 100 local disturbances lowered it, and r²SCAN+rVV10 relaxed it to zero stress. Plain r²SCAN then relaxed its atoms once more. Each site is a random Si atom of a cell. The film only relaxes about the defect, and isn't melted or annealed with it, so an impurity that was there during growth may be bonded otherwise. Our plane-wave PAW DFT code relaxed each charge at fixed volume and spin, first in r²SCAN (500 eV) from distorted starts and from the neighbouring charges' structures, and then in HSE06 (450 eV) from the best of those, at the k-point (¼, ¼, ¼), with Γ too for the band edges. Spin–orbit coupling and zero-point motion are left out. Charged cells have Kumagai and Oba's correction, and vertical levels that of Gake et al., both in our own code, with the film's dielectric constants from perturbation theory in r²SCAN, at Γ in one to three of its cells.", "known_error": "In our tests, mostly on vacancies, H and main-group guests in oxides and nitrides, a site's thermodynamic level in HSE06 moved by 0.05 eV in VASP at the same structures (root mean square), by 0.2 in a cell four times as large, and by 0.2 with 60% more starts, which moved a mean of six sites by 0.1. Most hardly moved, and a few by 1 eV or more. Those starts moved HSE06's vertical levels by 0.4 eV, and formation energies in both HSE06 and r²SCAN by 0.2, apart from two sites in Si₃N₄. Where we compared them, HSE06's gaps of such cells lay from about 1.5 eV under measured ones (SiO₂ and AlN) to about 1 over (Nb₂O₅), so whether a level near an edge is in a real film's gap isn't settled.", "check_against_measurements": "In HSE06, eleven vertical levels in amorphous oxides were 0.9 eV from measured absorption, photoemission and detrapping energies (root mean square), which misses our bar of 0.6, though an absorption also has the attraction that these leave out. The error in a change was 1.2 eV, against 2.1 for predicting none. HSE06's thermodynamic levels in two silicate glasses failed against redox potentials in melts: under 80% of pairs were in order, and changes were worse than predicting none. A melt compensates each charge and these cells don't, and the errors follow the defect's charge, by about 1 eV for each unit.", "warnings": ["Some of these results are doubtful; see the notes after them."], "definitions": "A level is the Fermi level at which two relaxed charges are equal in energy, whatever barrier lies between them. A vertical level keeps the atoms of its first charge, and has no attraction between electron and hole. Each method's edges are its own highest filled and lowest empty levels of the same cell with nothing added. They can be tail states, and they and the film's own traps can lie on the miscoordinated atoms that a fast quench leaves. U is the level at which a charge gains an electron less that at which it loses one. It is given only at sites where every carrier is on or beside the defect, and the spin on the Sn changes in both steps with no bond between anions made or broken, so its mean needn't be the difference of the mean levels. A carrier counts as spread if under about half of it lies in a sphere of 15 atoms' volume. So small a cell can't hold a shallow, hydrogen-like state. A state with no unpaired electron is spin-restricted. Each method has its own state of each charge, which is the lowest that it found, except that one with a spread carrier has to be 0.7 eV lower to count, and one with a carrier trapped elsewhere 0.5 eV. Charges that weren't tried can be lower, as the film itself can trap further carriers. A bond is any contact within 0.45 Å of the covalent radii's sum that no third atom bridges at over 80°. Formation energies have the Fermi level at the method's own valence edge, and exchange atoms with grey Sn and Si. They leave out what the glass itself gained, where undoing the defect shows a gain. If the Sn held all the change, its formal valence would be the charge plus 4. An atom's spin or share is that in its Voronoi cell.", "charges_tried": ["+1", "0", "−1", "−2"], "site": "1 of 6", "place_angstrom": [10.29, 10.69, 11.25], "bonds_of_the_Si_that_was_there_in_r2scan": "O at 1.61, O at 1.62, O at 1.62, O at 1.63 Å", "the_host_cells_atoms_by_number_of_bonds_in_r2scan": {"O": {"2": 72}, "Si": {"4": 36}}, "structure_before_relaxing_made_from_the_r2scan_host": {"lattice_angstrom": [[11.376, -0.183, 0.083], [-0.183, 11.779, 0.377], [0.083, 0.377, 11.96]], "positions_angstrom": {"O1": [1.97, 9.82, 11.91], "O2": [2.3, 9.64, 4.19], "O3": [10.48, 2.21, 10.49], "O4": [1.3, 4.61, 3.98], "O5": [5.87, 3.27, 6.01], "O6": [4.55, 8.43, 3.78], "O7": [4.61, 11.02, 4.01], "O8": [11.03, 9.3, 10.87], "O9": [1.16, 7.24, 3.78], "O10": [1.61, 10.75, 9.49], "O11": [3.93, 6.27, 11.7], "O12": [4.97, 10.13, 6.44], "O13": [10.45, 5.49, 7.13], "O14": [9.49, 6.19, 12.12], "O15": [6.29, 6.56, 4.25], "O16": [8.74, 8.62, 4.32], "O17": [3.85, 6.69, 9.14], "O18": [0.23, 9.35, 2.57], "O19": [5.28, 1.68, 1.22], "O20": [6.49, 10.69, 10.13], "O21": [9.2, 9.83, 6.56], "O22": [8.81, 4.47, 2.39], "O23": [4.32, 10.02, 8.95], "O24": [0.41, 2.1, 4.07], "O25": [6.4, 5.69, 6.76], "O26": [2.71, 11.08, 7.15], "O27": [5.01, 6.68, 1.91], "O28": [6.47, 3.86, 8.61], "O29": [10.86, 10.85, 0.69], "O30": [0.01, 9.15, 5.22], "O31": [6.12, 5.9, 10.27], "O32": [1.33, 6.48, 8.06], "O33": [1.57, 1.25, 7.79], "O34": [4.58, 4.18, 1.63], "O35": [8.68, 10.7, 11.4], "O36": [2.53, 0.57, 12.23], "O37": [7.26, 2.81, 3.79], "O38": [0.4, 1.68, 1.44], "O39": [8.39, 0.94, 9.36], "O40": [8.34, 3.88, 6.79], "O41": [9.13, 7.06, 2.36], "O42": [0.98, 3.34, 6.29], "O43": [11.14, 4.56, 11.08], "O44": [3.51, 9.99, 1.9], "O45": [5.22, 8.38, 10.73], "O46": [10.27, 3.97, 5.01], "O47": [10.62, 11.44, 3.35], "O48": [2.98, 8.46, 7.41], "O49": [6.85, 8.41, 2.46], "O50": [8.49, 4.7, 10.19], "O51": [8.59, 6.02, 5.35], "O52": [1.84, 8.19, 9.87], "O53": [10.85, 8.11, 7.69], "O54": [10.34, 6.46, 9.56], "O55": [6.0, 0.86, 5.24], "O56": [10.48, 1.89, 7.87], "O57": [2.49, 5.82, 1.98], "O58": [6.36, 3.37, 11.1], "O59": [7.77, 2.43, 1.17], "O60": [2.82, 2.29, 1.79], "O61": [9.56, 1.97, 2.91], "O62": [0.11, 10.85, 7.28], "O63": [9.08, 9.69, 2.03], "O64": [10.58, 11.65, 9.97], "O65": [0.95, 3.55, 8.92], "O66": [7.04, 0.82, 11.59], "O67": [11.23, 5.51, 2.11], "O68": [4.67, 2.54, 3.69], "O69": [4.29, 10.86, 11.42], "O70": [7.08, 10.49, 5.05], "O71": [1.66, 2.88, 11.32], "O72": [7.17, 8.11, 6.27], "Si73": [8.43, 8.43, 2.76], "Si74": [10.99, 1.27, 2.9], "Si75": [2.52, 7.44, 8.6], "Si76": [9.83, 5.47, 10.72], "Si77": [1.83, 1.63, 0.7], "Si78": [5.08, 9.95, 10.34], "Si79": [6.75, 4.14, 7.05], "Si80": [5.96, 2.37, 4.67], "Si81": [9.43, 4.84, 6.08], "Si82": [3.73, 9.78, 3.46], "Si83": [5.6, 11.08, 5.29], "Si84": [8.33, 2.94, 2.59], "Si85": [7.11, 6.62, 5.65], "Si86": [11.09, 6.58, 8.14], "Si87": [2.96, 10.51, 0.49], "Si88": [1.41, 11.43, 8.04], "Si89": [4.35, 2.66, 2.11], "Si90": [10.75, 9.39, 6.72], "Si91": [0.4, 3.38, 10.44], "Si92": [3.75, 9.9, 7.46], "Si93": [4.8, 6.82, 10.46], "Si94": [0.4, 3.55, 4.8], "Si95": [1.25, 9.54, 10.5], "Si96": [0.92, 8.83, 3.95], "Si97": [9.98, 1.26, 9.28], "Si98": [6.57, 1.88, 0.26], "Si99": [9.66, 5.68, 1.75], "Si100": [1.19, 5.85, 2.94], "Si101": [0.66, 2.57, 7.66], "Si102": [8.03, 9.31, 5.59], "Si103": [5.67, 7.51, 3.1], "Si104": [7.53, 11.69, 10.82], "Si105": [10.56, 10.31, 2.19], "Si106": [3.94, 5.63, 1.33], "Si107": [6.88, 4.48, 10.05], "Sn108": [10.29, 10.69, 11.25]}}, "gap_in_hse06_ev": 7.56, "gap_in_r2scan_ev": 6.42, "levels": [{"charges": "+1/0", "above_valence_edge_in_hse06_ev": 0.33, "below_conduction_edge_in_hse06_ev": 7.23, "above_valence_edge_in_r2scan_ev": -0.24, "notes_on_hse06": ["Here the spin changes on the atoms beside the Sn, and hardly on the Sn itself."]}, {"charges": "0/−1", "above_valence_edge_in_hse06_ev": 5.45, "below_conduction_edge_in_hse06_ev": 2.11, "above_valence_edge_in_r2scan_ev": 4.46}, {"charges": "−1/−2", "above_valence_edge_in_hse06_ev": 6.24, "below_conduction_edge_in_hse06_ev": 1.32, "above_valence_edge_in_r2scan_ev": 5.33}], "vertical_levels": [{"from_charge": "+1", "to_charge": "0", "above_valence_edge_in_hse06_ev": 2.03, "below_conduction_edge_in_hse06_ev": 5.53}, {"from_charge": "0", "to_charge": "−1", "above_valence_edge_in_hse06_ev": 7.53, "below_conduction_edge_in_hse06_ev": 0.03}, {"from_charge": "−1", "to_charge": "0", "above_valence_edge_in_hse06_ev": 3.45, "below_conduction_edge_in_hse06_ev": 4.11}, {"from_charge": "−1", "to_charge": "−2", "above_valence_edge_in_hse06_ev": 7.78, "below_conduction_edge_in_hse06_ev": -0.21, "notes_on_hse06": ["Here it lies within the conduction band."]}, {"from_charge": "−2", "to_charge": "−1", "above_valence_edge_in_hse06_ev": 4.78, "below_conduction_edge_in_hse06_ev": 2.78}], "u_by_charge_in_hse06_ev": {"−1": 0.79}, "states_in_hse06": [{"charge": "+1", "unpaired_electrons": 1, "carriers": "on or beside the defect", "lowest_of_the_charges_tried_at_fermi_levels": "below 0.33 eV", "formation_energy_in_r2scan_ev": 4.94, "correction_included_in_hse06_ev": 0.55, "bonds_of_the_added_Sn": "O at 1.89, O at 1.92, O at 1.94, O at 2.17, O at 2.23 Å", "atoms_with_most_spin": [{"atom": "O64", "spin": 0.77, "from_the_added_atom_angstrom": 2.2, "bonds": "Si at 1.70, Sn at 2.17 Å"}, {"atom": "O39", "spin": 0.13, "from_the_added_atom_angstrom": 3.6, "bonds": "Si at 1.60, Si at 1.66 Å"}], "other_minima": [{"uncorrected_energy_over_this_in_hse06_ev": 0.15, "unpaired_electrons": 1}, {"uncorrected_energy_over_this_in_hse06_ev": 0.35, "unpaired_electrons": 1}], "unpaired_electrons_tried_in_either_method": [1], "starts": {"HSE06": 3, "r²SCAN": 9}, "largest_force_ev_per_angstrom": 0.018, "relaxed_positions_of_atoms_that_moved_over_0.15_angstrom": {"O2": [2.47, 9.3, 4.41], "O3": [10.67, 1.72, 10.42], "O4": [1.34, 4.43, 3.92], "O6": [4.86, 8.55, 3.76], "O7": [4.5, 11.03, 4.19], "O8": [11.08, 8.94, 10.99], "O9": [1.13, 7.04, 3.85], "O10": [1.19, 10.82, 9.51], "O12": [5.06, 10.28, 6.65], "O15": [6.4, 6.51, 4.07], "O16": [8.81, 8.83, 4.13], "O18": [0.43, 9.3, 2.77], "O19": [5.21, 1.83, 1.23], "O22": [8.86, 4.3, 2.3], "O23": [4.11, 10.19, 9.11], "O24": [0.26, 2.01, 4.24], "O27": [4.95, 6.84, 1.82], "O29": [11.14, 10.91, 0.93], "O30": [0.06, 8.91, 5.35], "O31": [6.19, 6.1, 10.18], "O34": [4.64, 4.3, 1.78], "O35": [8.28, 11.12, 11.79], "O36": [2.67, 0.61, 12.41], "O38": [0.45, 1.58, 1.64], "O41": [9.23, 6.87, 2.46], "O43": [10.88, 4.19, 11.13], "O44": [3.38, 9.94, 2.05], "O47": [10.56, 11.32, 3.52], "O48": [3.18, 8.45, 7.41], "O49": [7.03, 8.32, 2.23], "O52": [1.96, 8.3, 9.8], "O53": [10.77, 8.15, 7.86], "O54": [10.54, 6.3, 9.64], "O58": [6.27, 3.71, 11.2], "O59": [7.75, 2.29, 1.09], "O60": [2.79, 2.47, 1.83], "O61": [9.48, 1.8, 2.89], "O63": [9.45, 9.38, 1.77], "O64": [10.08, 11.24, 9.64], "O66": [6.61, 1.14, 11.22], "O67": [11.29, 5.34, 2.08], "O69": [4.4, 10.84, 11.64], "O71": [1.6, 2.77, 11.41], "O72": [7.16, 8.14, 6.03], "Si73": [8.58, 8.29, 2.65], "Si74": [10.93, 1.16, 3.03], "Si84": [8.31, 2.81, 2.51], "Si91": [0.36, 3.15, 10.48], "Si96": [1.03, 8.62, 4.12], "Si97": [9.92, 1.12, 9.14], "Si98": [6.42, 2.07, 0.2], "Si99": [9.73, 5.53, 1.74], "Si103": [5.8, 7.53, 2.97], "Si104": [7.28, 11.87, 10.78], "Si105": [10.79, 10.23, 2.36], "Si107": [6.85, 4.63, 10.02], "Sn108": [10.03, 10.4, 11.65]}}, {"charge": "0", "unpaired_electrons": 0, "lowest_of_the_charges_tried_at_fermi_levels": "above 0.33 eV and below 5.45 eV", "formation_energy_in_r2scan_ev": 4.7, "bonds_of_the_added_Sn": "O at 1.91, O at 1.94, O at 1.95, O at 1.96 Å", "unpaired_electrons_tried_in_either_method": [0], "starts": {"HSE06": 1, "r²SCAN": 7}, "largest_force_ev_per_angstrom": 0.02, "relaxed_positions_of_atoms_that_moved_over_0.15_angstrom": {"O2": [2.43, 9.37, 4.36], "O3": [10.58, 1.78, 10.38], "O4": [1.32, 4.46, 3.91], "O6": [4.83, 8.54, 3.81], "O7": [4.52, 11.04, 4.16], "O8": [11.1, 9.0, 10.95], "O9": [1.15, 7.08, 3.79], "O10": [1.41, 10.74, 9.52], "O12": [5.04, 10.24, 6.6], "O15": [6.41, 6.53, 4.08], "O16": [8.77, 8.81, 4.13], "O18": [0.41, 9.32, 2.7], "O19": [5.2, 1.84, 1.24], "O22": [8.82, 4.32, 2.31], "O23": [4.19, 10.13, 9.08], "O24": [0.27, 2.01, 4.17], "O27": [4.91, 6.84, 1.87], "O29": [11.13, 10.92, 0.84], "O30": [0.04, 8.91, 5.29], "O31": [6.22, 6.09, 10.18], "O34": [4.6, 4.31, 1.77], "O35": [8.34, 11.2, 11.75], "O36": [2.65, 0.59, 12.41], "O38": [0.42, 1.62, 1.57], "O39": [8.23, 1.11, 9.27], "O41": [9.17, 6.89, 2.43], "O43": [10.92, 4.22, 11.13], "O47": [10.55, 11.33, 3.43], "O49": [6.98, 8.35, 2.24], "O54": [10.52, 6.3, 9.62], "O58": [6.25, 3.69, 11.18], "O59": [7.72, 2.32, 1.08], "O60": [2.76, 2.46, 1.78], "O61": [9.47, 1.82, 2.88], "O63": [9.39, 9.42, 1.76], "O64": [10.13, 11.35, 9.52], "O66": [6.56, 1.11, 11.27], "O69": [4.38, 10.86, 11.59], "O71": [1.58, 2.73, 11.34], "O72": [7.17, 8.15, 6.07], "Si73": [8.54, 8.34, 2.62], "Si84": [8.28, 2.82, 2.51], "Si89": [4.28, 2.79, 2.16], "Si91": [0.32, 3.15, 10.43], "Si96": [1.01, 8.66, 4.05], "Si97": [9.84, 1.11, 9.07], "Si98": [6.4, 2.06, 0.2], "Si103": [5.78, 7.54, 2.99], "Si104": [7.3, 11.94, 10.76], "Si105": [10.74, 10.24, 2.25], "Sn108": [10.11, 10.62, 11.34]}}, {"charge": "−1", "unpaired_electrons": 1, "carriers": "on or beside the defect", "lowest_of_the_charges_tried_at_fermi_levels": "above 5.45 eV and below 6.24 eV", "formation_energy_in_r2scan_ev": 9.16, "correction_included_in_hse06_ev": 0.32, "bonds_of_the_added_Sn": "O at 2.03, O at 2.04, O at 2.05, O at 2.06 Å", "atoms_with_most_spin": [{"atom": "Sn108", "spin": 0.56}, {"atom": "O35", "spin": 0.14, "from_the_added_atom_angstrom": 2.1, "bonds": "Si at 1.58, Sn at 2.05 Å"}, {"atom": "O8", "spin": 0.13, "from_the_added_atom_angstrom": 2.0, "bonds": "Si at 1.58, Sn at 2.04 Å"}], "unpaired_electrons_tried_in_either_method": [1], "starts": {"HSE06": 1, "r²SCAN": 11}, "largest_force_ev_per_angstrom": 0.026, "relaxed_positions_of_atoms_that_moved_over_0.15_angstrom": {"O3": [10.68, 1.77, 10.36], "O6": [4.58, 8.48, 3.92], "O8": [11.22, 8.85, 10.81], "O9": [1.27, 7.15, 3.84], "O12": [5.09, 10.25, 6.55], "O13": [10.57, 5.55, 7.06], "O18": [0.22, 9.21, 2.67], "O19": [5.16, 1.85, 1.26], "O22": [8.87, 4.31, 2.27], "O23": [4.37, 10.2, 9.03], "O27": [4.88, 6.8, 1.99], "O29": [10.97, 10.65, 0.69], "O30": [0.02, 8.94, 5.31], "O31": [6.28, 6.15, 10.17], "O32": [1.43, 6.61, 8.05], "O34": [4.51, 4.3, 1.8], "O35": [8.41, 11.61, 11.9], "O36": [2.63, 0.58, 12.38], "O39": [8.27, 1.17, 9.26], "O40": [8.39, 3.97, 6.91], "O41": [8.93, 6.9, 2.33], "O43": [10.98, 4.22, 11.1], "O48": [3.21, 8.49, 7.42], "O52": [2.19, 8.29, 9.89], "O54": [10.5, 6.24, 9.56], "O58": [6.2, 3.83, 11.27], "O59": [7.68, 2.34, 1.07], "O60": [2.72, 2.39, 1.84], "O61": [9.45, 1.79, 2.83], "O63": [9.14, 9.53, 1.98], "O64": [10.1, 11.25, 9.58], "O66": [6.45, 1.28, 11.14], "O69": [4.38, 10.9, 11.55], "Si75": [2.68, 7.49, 8.59], "Si78": [5.16, 10.07, 10.41], "Si84": [8.29, 2.83, 2.47], "Si89": [4.24, 2.77, 2.2], "Si91": [0.38, 3.14, 10.39], "Si92": [3.86, 9.98, 7.54], "Si97": [9.89, 1.02, 9.14], "Si98": [6.34, 2.13, 0.2], "Si104": [7.35, 12.08, 10.82], "Si107": [6.86, 4.65, 10.06], "Sn108": [9.77, 10.19, 11.29]}}, {"charge": "−2", "unpaired_electrons": 0, "carriers": "on or beside the defect", "lowest_of_the_charges_tried_at_fermi_levels": "above 6.24 eV", "formation_energy_in_r2scan_ev": 14.49, "correction_included_in_hse06_ev": 1.48, "bonds_of_the_added_Sn": "O at 2.15, O at 2.15, O at 2.22, O at 2.25 Å", "unpaired_electrons_tried_in_either_method": [0, 2], "starts": {"HSE06": 1, "r²SCAN": 25}, "largest_force_ev_per_angstrom": 0.027, "relaxed_positions_of_atoms_that_moved_over_0.15_angstrom": {"O3": [10.79, 1.66, 10.33], "O6": [4.54, 8.49, 3.94], "O8": [11.3, 8.74, 10.66], "O9": [1.3, 7.18, 3.82], "O11": [4.1, 6.33, 11.71], "O12": [5.11, 10.25, 6.5], "O13": [10.62, 5.54, 7.03], "O14": [9.62, 6.06, 12.06], "O16": [8.68, 8.45, 4.33], "O18": [0.12, 9.18, 2.68], "O19": [5.18, 1.85, 1.26], "O20": [6.6, 10.83, 10.23], "O23": [4.45, 10.22, 8.98], "O24": [0.28, 2.08, 3.97], "O27": [4.85, 6.78, 2.04], "O29": [10.92, 10.48, 0.6], "O30": [0.04, 8.93, 5.32], "O31": [6.29, 6.16, 10.16], "O32": [1.43, 6.68, 8.09], "O34": [4.5, 4.29, 1.78], "O35": [8.46, 11.7, 11.93], "O36": [2.62, 0.58, 12.36], "O39": [8.31, 1.2, 9.27], "O40": [8.41, 3.97, 6.94], "O41": [8.93, 6.97, 2.24], "O43": [10.97, 4.14, 11.06], "O48": [3.28, 8.46, 7.39], "O52": [2.36, 8.39, 9.88], "O53": [10.71, 8.07, 7.77], "O54": [10.48, 6.18, 9.53], "O56": [10.46, 1.7, 7.79], "O57": [2.38, 5.81, 1.85], "O58": [6.14, 3.87, 11.28], "O59": [7.67, 2.42, 1.04], "O61": [9.46, 1.82, 2.76], "O62": [0.22, 10.74, 7.2], "O64": [10.03, 11.13, 9.55], "O66": [6.44, 1.33, 11.1], "Si74": [10.93, 1.19, 2.78], "Si75": [2.72, 7.52, 8.6], "Si76": [9.87, 5.26, 10.7], "Si78": [5.2, 10.1, 10.39], "Si84": [8.3, 2.87, 2.45], "Si89": [4.24, 2.76, 2.2], "Si91": [0.41, 3.08, 10.35], "Si92": [3.9, 9.97, 7.52], "Si93": [4.9, 6.94, 10.43], "Si97": [9.92, 0.9, 9.15], "Si98": [6.34, 2.15, 0.18], "Si101": [0.59, 2.45, 7.59], "Si104": [7.41, 12.12, 10.86], "Si105": [10.58, 10.19, 2.1], "Si107": [6.84, 4.65, 10.06], "Sn108": [9.55, 9.87, 11.21]}}], "notes_on_the_results": {"warnings": ["HSE06 often shares a hole between two O in silica, as at five of our six sites of Al there, where spin resonance finds it on one."]}}